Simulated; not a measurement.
{"material": "amorphous SiO₂/largely crystalline HfO₂ with an oxide layer of 75% Ta and 25% Ce", "family": "dipole layers between amorphous silica and largely crystalline hafnia", "design": {"dopant": "Ce", "codopant": "Ta", "share": 75}, "added_cations_1e14_per_cm2": {"Ce": 1.81, "Ta": 5.44}, "method": "Learned potentials made this structure. NEP89 quenched the two films, and PET-MAD relaxed them, and then, with every mass set to 25 u, melted the middle of the stack at 5000 K, held it at 3200 K for 4.5 ps, cooled it to 1400 K in 9 ps and then to 100 K, and relaxed it. r²SCAN at 500 eV (PAW, Γ point, dipole correction) then relaxed it for up to 12 steps, towards 0.12 eV/Å. Atoms tagged 0 stayed where the potentials put them, and those tagged 2 moved as one body. The undoped stacks' and crystalline oxides' values were calculated beforehand in the DFT code, with the same PAW files. A threshold shift is the vacuum step of a blank, which is the same stack with a layer of HfO₂, less this stack's.", "check_against_measurements": "This method missed its check: for six elements, differences between mean shifts were 0.32 V off, where 0.25 was allowed and predicting no change gives 0.44. That supports a large change's direction, and not its size. The other quantities are unchecked. No measured shift was compared for Ce.", "limits": "There is no silicon channel, gate metal or fixed charge, and the layer was put at the interface by hand. The potentials have no explicit long-range electrostatics. PET-MAD's energies favour large dipoles more than r²SCAN's do, so it probably exaggerates differences between layers. The slab's free faces can set its gap. The melt's height is fixed by an assumed volume for each oxide, which the added thickness mostly repeats.", "note": "This is one small glass. Its step scatters from glass to glass by 0.6 to 1.2 V, depending on the layer, so only the mean of many is a prediction. A state's shares are as the DFT code divides it among the atoms, and another division would give other shares.", "zero_of_the_shifts": "The blank only adds HfO₂ to HfO₂, which should shift nothing, yet its vacuum step lies 0.26 ± 0.05 V from that of the stack with no layer, for an unknown cause. So the zero of these shifts is unsure by about that much, and those from the blank were mostly more negative than the measured ones.", "threshold_shift_of_all_cells_V": {"mean": -0.377, "standard_error": 0.063, "cells": 125, "mean_from_the_stack_with_no_layer": -0.113}, "r2SCAN": {"vacuum_step_hafnia_less_silica_eV": -0.979, "slab_gap_eV": 1.479, "highest_filled_state_shares": {"Si": 0.07, "O": 0.93, "Hf": 0.0, "Ta": 0.0, "Ce": 0.0}, "lowest_empty_state_shares": {"Si": 0.0, "O": 0.04, "Hf": 0.0, "Ta": 0.0, "Ce": 0.96}, "threshold_shift_V": -0.561, "largest_force_left_eV_per_angstrom": 0.103, "dopants": {"Ce": {"effective_coordination_number": 4.35, "oxygen_bond_angstrom": 2.194, "share_of_its_oxygens_on_Si": 0.25, "share_of_its_oxygens_on_Hf": 0.25}, "Ta": {"effective_coordination_number": 4.8, "oxygen_bond_angstrom": 1.929, "share_of_its_oxygens_on_Si": 0.23, "share_of_its_oxygens_on_Hf": 0.54}}, "Si_O_Si_bridges": 43, "oxygens_on_one_Si": 9, "O_O_bonds": 0}, "structure_from_the_learned_potentials": {"cell_angstrom": [10.5, 10.5, 30.0], "elements": "Si O Si O O O O Si Si Si O Si Si O O O O O Si O O O Si Si O O Si O O Si Si O Si O O O O O Si O O Si O O O O O Si Si O O O O Si Si O O O O O O Si Si O O O O Si O Si O O O Hf Hf O Hf Hf O Hf Hf O O O O O O O O O Hf Hf Hf O O O O O O O Hf Hf Hf Hf O O O O Hf O O O Hf O O Hf O O O O O Hf O O O O O Hf O O O O Hf O Hf Hf Hf Hf O O O O O Hf O Ta O O Ta O O O O Ta O O O Ta Ce O Ce O Ta O O Ta O O O O O", "tags": "111110010000110110011101010101100001001110000101001011000001110010111011222111211211211111222111121211121212111112122212112122121112111112111221111111111111111111111111111", "positions_angstrom": [[6.305, 6.021, 9.619], [9.863, 9.362, 12.697], [1.865, 4.181, 10.578], [4.109, 1.845, 14.319], [7.144, 0.63, 9.703], [4.228, 0.771, 6.019], [3.615, 0.023, 8.374], [0.72, 6.707, 9.971], [8.544, 1.323, 6.135], [1.654, 8.799, 6.639], [7.317, 7.693, 6.116], [6.32, 3.353, 6.171], [7.542, 6.475, 12.474], [6.92, 2.676, 11.394], [10.498, 6.438, 8.56], [7.174, 6.409, 10.91], [10.409, 7.795, 10.801], [3.289, 8.769, 6.47], [4.272, 9.977, 6.989], [7.174, 2.632, 14.008], [0.093, 1.264, 12.049], [9.089, 6.869, 12.832], [1.027, 1.058, 5.85], [5.47, 3.019, 9.075], [3.034, 5.487, 8.036], [4.441, 2.205, 9.823], [7.544, 6.204, 6.759], [2.253, 7.23, 9.788], [8.376, 9.32, 7.999], [6.912, 1.367, 15.02], [6.547, 3.504, 12.744], [3.107, 3.1, 7.145], [0.102, 6.146, 6.981], [7.594, 2.522, 5.586], [7.888, 10.376, 5.719], [8.012, 0.456, 12.138], [9.104, 5.886, 6.452], [1.35, 9.315, 8.181], [1.642, 1.39, 11.549], [9.593, 10.416, 10.09], [0.743, 5.336, 10.869], [2.081, 4.222, 7.68], [1.308, 1.248, 7.456], [0.946, 4.78, 6.673], [2.177, 1.953, 5.072], [1.906, 2.986, 11.622], [8.712, 1.345, 7.779], [6.767, 1.032, 11.245], [7.343, 9.203, 6.719], [6.665, 4.953, 6.179], [6.202, 0.106, 14.315], [1.139, 9.95, 5.592], [5.399, 0.515, 11.888], [3.42, 6.164, 9.473], [8.544, 0.18, 8.903], [5.803, 9.532, 7.111], [6.145, 2.661, 7.65], [0.892, 7.412, 6.331], [7.179, 6.339, 8.338], [7.43, 4.907, 13.03], [1.474, 3.667, 9.076], [9.529, 0.119, 11.718], [2.012, 0.276, 8.567], [4.918, 3.121, 5.334], [3.293, 4.96, 10.556], [10.025, 1.533, 5.49], [1.729, 0.791, 10.048], [10.33, 7.831, 12.413], [5.986, 4.443, 9.556], [3.613, 2.255, 5.845], [4.892, 6.81, 9.535], [5.016, 3.867, 12.868], [2.045, 9.633, 23.079], [9.051, 7.961, 24.209], [0.312, 5.525, 22.601], [0.325, 6.336, 20.676], [9.083, 2.673, 22.054], [8.83, 2.874, 18.415], [9.06, 4.535, 23.106], [0.542, 3.713, 15.743], [5.535, 7.914, 20.527], [7.301, 6.716, 24.337], [3.781, 3.642, 21.526], [7.215, 1.034, 21.772], [5.549, 1.569, 23.783], [0.274, 1.046, 21.795], [8.976, 6.997, 18.677], [7.312, 8.821, 20.949], [9.112, 1.807, 20.147], [5.593, 9.685, 19.313], [3.792, 0.234, 23.616], [7.293, 0.233, 23.628], [5.548, 7.97, 24.203], [3.781, 8.954, 21.063], [3.821, 6.355, 20.491], [0.654, 9.715, 17.563], [0.227, 5.926, 16.642], [3.803, 9.156, 24.919], [5.854, 4.753, 15.329], [9.051, 1.565, 23.799], [0.188, 0.388, 19.758], [0.317, 5.41, 18.766], [4.013, 5.333, 18.492], [3.811, 5.528, 22.599], [2.157, 4.155, 14.854], [2.05, 1.569, 23.781], [7.261, 6.258, 20.702], [2.04, 7.062, 22.402], [4.105, 3.978, 14.666], [3.778, 1.117, 21.821], [7.297, 3.566, 21.622], [1.226, 7.319, 18.529], [2.066, 2.583, 21.955], [5.562, 4.542, 23.096], [8.933, 9.782, 19.408], [0.29, 0.231, 23.626], [5.542, 7.062, 22.397], [3.801, 6.714, 24.34], [5.744, 6.961, 18.719], [0.297, 9.151, 24.928], [9.889, 1.211, 17.895], [7.232, 0.242, 19.912], [7.29, 9.154, 24.928], [2.174, 4.816, 18.989], [2.06, 4.539, 23.098], [0.302, 6.71, 24.346], [3.774, 6.71, 17.138], [7.316, 5.526, 22.599], [0.341, 3.602, 21.555], [7.855, 4.304, 17.192], [2.006, 1.327, 19.933], [5.55, 9.634, 23.067], [3.788, 0.269, 19.876], [0.503, 9.025, 20.607], [7.349, 5.691, 18.797], [9.135, 7.963, 20.455], [5.52, 2.638, 21.971], [2.047, 7.965, 24.208], [1.98, 8.024, 15.701], [7.196, 1.649, 18.342], [4.155, 0.94, 17.895], [9.054, 7.058, 22.401], [9.045, 9.629, 23.082], [2.164, 7.81, 20.377], [4.105, 3.684, 17.101], [0.563, 7.812, 16.785], [1.208, 7.493, 13.155], [3.871, 9.391, 14.922], [5.316, 2.399, 17.925], [8.011, 6.58, 15.589], [8.332, 0.702, 15.563], [6.074, 2.05, 16.198], [2.586, 0.592, 12.55], [2.991, 7.79, 13.899], [2.974, 9.123, 18.81], [9.753, 8.876, 15.689], [9.373, 4.014, 14.818], [4.251, 0.198, 13.43], [7.527, 8.686, 14.857], [6.39, 8.785, 16.489], [4.343, 8.726, 17.167], [5.786, 4.229, 18.911], [10.124, 0.29, 16.3], [3.82, 8.763, 12.584], [6.643, 7.521, 13.274], [7.703, 4.828, 15.346], [0.605, 1.612, 15.492], [8.99, 4.508, 19.529], [3.77, 6.172, 14.079], [5.331, 1.784, 19.98], [0.119, 3.589, 17.701]]}, "structure_after_r2SCAN": {"cell_angstrom": [10.5, 10.5, 30.0], "elements": "Si O Si O O O O Si Si Si O Si Si O O O O O Si O O O Si Si O O Si O O Si Si O Si O O O O O Si O O Si O O O O O Si Si O O O O Si Si O O O O O O Si Si O O O O Si O Si O O O Hf Hf O Hf Hf O Hf Hf O O O O O O O O O Hf Hf Hf O O O O O O O Hf Hf Hf Hf O O O O Hf O O O Hf O O Hf O O O O O Hf O O O O O Hf O O O O Hf O Hf Hf Hf Hf O O O O O Hf O Ta O O Ta O O O O Ta O O O Ta Ce O Ce O Ta O O Ta O O O O O", "tags": "111110010000110110011101010101100001001110000101001011000001110010111011222111211211211111222111121211121212111112122212112122121112111112111221111111111111111111111111111", "positions_angstrom": [[6.314, 5.98, 9.618], [9.727, 9.253, 12.706], [1.84, 4.144, 10.577], [4.078, 1.715, 14.404], [7.142, 0.624, 9.708], [4.228, 0.771, 6.019], [3.615, 0.023, 8.374], [0.724, 6.688, 9.972], [8.544, 1.323, 6.135], [1.654, 8.799, 6.639], [7.317, 7.693, 6.116], [6.32, 3.353, 6.171], [7.562, 6.342, 12.479], [6.885, 2.64, 11.435], [10.498, 6.438, 8.56], [7.208, 6.291, 10.912], [10.402, 7.771, 10.801], [3.289, 8.769, 6.47], [4.272, 9.977, 6.989], [7.111, 2.521, 14.062], [0.106, 1.135, 12.109], [9.119, 6.701, 12.806], [1.027, 1.058, 5.85], [5.478, 2.979, 9.082], [3.034, 5.487, 8.036], [4.493, 2.134, 9.854], [7.544, 6.204, 6.759], [2.26, 7.205, 9.805], [8.376, 9.32, 7.999], [6.883, 1.245, 15.073], [6.482, 3.41, 12.805], [3.107, 3.1, 7.145], [0.102, 6.146, 6.981], [7.594, 2.522, 5.586], [7.888, 10.376, 5.719], [7.99, 0.438, 12.147], [9.104, 5.886, 6.452], [1.35, 9.315, 8.181], [1.63, 1.335, 11.564], [9.576, 10.393, 10.102], [0.734, 5.313, 10.865], [2.081, 4.222, 7.68], [1.308, 1.248, 7.456], [0.946, 4.78, 6.673], [2.177, 1.953, 5.072], [1.841, 2.94, 11.613], [8.712, 1.345, 7.779], [6.74, 1.002, 11.253], [7.343, 9.203, 6.719], [6.665, 4.953, 6.179], [6.165, -0.024, 14.38], [1.139, 9.95, 5.592], [5.397, 0.466, 11.942], [3.423, 6.132, 9.49], [8.544, 0.18, 8.903], [5.803, 9.532, 7.111], [6.145, 2.661, 7.65], [0.892, 7.412, 6.331], [7.179, 6.339, 8.338], [7.382, 4.804, 13.081], [1.468, 3.651, 9.065], [9.492, 0.052, 11.736], [2.012, 0.276, 8.567], [4.918, 3.121, 5.334], [3.277, 4.912, 10.555], [10.025, 1.533, 5.49], [1.716, 0.772, 10.051], [10.29, 7.754, 12.409], [5.979, 4.41, 9.544], [3.613, 2.255, 5.845], [4.899, 6.768, 9.567], [4.952, 3.758, 12.952], [1.923, 9.414, 23.142], [8.929, 7.743, 24.272], [0.19, 5.306, 22.664], [0.206, 6.132, 20.736], [8.957, 2.46, 22.12], [8.726, 2.683, 18.467], [8.939, 4.317, 23.17], [0.49, 3.623, 15.812], [5.421, 7.715, 20.595], [7.18, 6.498, 24.4], [3.656, 3.433, 21.597], [7.093, 0.821, 21.829], [5.428, 1.35, 23.847], [0.154, 0.839, 21.86], [8.864, 6.787, 18.744], [7.211, 8.612, 21.009], [8.994, 1.602, 20.206], [5.492, 9.493, 19.395], [3.67, 0.015, 23.679], [7.172, 0.014, 23.691], [5.427, 7.751, 24.266], [3.66, 8.764, 21.133], [3.713, 6.15, 20.55], [0.641, 9.547, 17.583], [0.172, 5.73, 16.682], [3.682, 8.937, 24.982], [5.812, 4.645, 15.393], [8.93, 1.347, 23.863], [0.081, 0.192, 19.842], [0.201, 5.217, 18.822], [3.91, 5.135, 18.551], [3.69, 5.309, 22.663], [2.12, 4.028, 14.906], [1.929, 1.351, 23.845], [7.138, 6.048, 20.768], [1.918, 6.844, 22.466], [4.061, 3.801, 14.772], [3.664, 0.909, 21.886], [7.174, 3.356, 21.69], [1.091, 7.144, 18.589], [1.946, 2.372, 22.038], [5.44, 4.323, 23.16], [8.848, 9.561, 19.477], [0.169, 0.013, 23.69], [5.42, 6.843, 22.46], [3.68, 6.496, 24.403], [5.633, 6.767, 18.779], [0.175, 8.933, 24.991], [9.766, 0.997, 17.97], [7.155, 0.026, 19.975], [7.169, 8.936, 24.991], [2.065, 4.643, 19.036], [1.939, 4.321, 23.161], [0.18, 6.492, 24.409], [3.646, 6.517, 17.22], [7.195, 5.307, 22.662], [0.223, 3.39, 21.625], [7.79, 4.152, 17.243], [1.895, 1.106, 19.989], [5.429, 9.416, 23.13], [3.684, 0.078, 19.936], [0.41, 8.825, 20.686], [7.238, 5.488, 18.874], [9.042, 7.749, 20.526], [5.399, 2.426, 22.045], [1.926, 7.746, 24.271], [1.925, 7.844, 15.745], [7.087, 1.444, 18.419], [4.069, 0.735, 17.943], [8.933, 6.84, 22.464], [8.923, 9.41, 23.145], [2.054, 7.604, 20.44], [4.035, 3.5, 17.13], [0.501, 7.64, 16.822], [1.174, 7.469, 13.158], [3.802, 9.293, 14.992], [5.232, 2.197, 17.989], [8.002, 6.446, 15.57], [8.305, 0.579, 15.596], [6.041, 1.916, 16.26], [2.604, 0.547, 12.548], [2.948, 7.704, 13.941], [2.907, 8.885, 18.874], [9.689, 8.726, 15.756], [9.322, 3.85, 14.868], [4.234, 0.089, 13.465], [7.474, 8.552, 14.901], [6.317, 8.593, 16.521], [4.261, 8.538, 17.224], [5.687, 4.022, 18.966], [10.105, 0.154, 16.363], [3.83, 8.691, 12.647], [6.688, 7.437, 13.247], [7.66, 4.686, 15.394], [0.575, 1.504, 15.608], [8.874, 4.302, 19.602], [3.744, 6.115, 14.156], [5.194, 1.607, 20.035], [0.007, 3.399, 17.763]]}, "run_times": ["melt and quench of 2 cells with the learned potential PET-MAD, 64 runs (171 atoms): 2,213 to 5,624 s each on 4 vCPUs (AMD EPYC, Intel Xeon).", "r²SCAN relaxation, 128 runs (171 atoms): 453 to 12,162 s each on 16 vCPUs (AMD EPYC, Intel Xeon).", "HSE06 single point, 4 runs (171 atoms): 829 to 1,451 s each on 16 vCPUs (Intel Xeon)."]}